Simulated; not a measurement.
{"formula": "LiTl2USe4", "space_group": "P2/m", "property": "orbital make-up of the electronic states", "method": {"name": "r²SCAN+rVV10, with Löwdin's projections of the states", "program": "our DFT code", "known_error": "In our tests on 61 crystals, our DFT code and VASP agreed within 0.05 eV on a centre and 1 point on a share nine times in ten, but another choice of orbitals often changes a share by 10 to 60% of itself, and typically moves a centre by 0.1 eV, or by 0.3 for an early metal's d and 0.7 for a metal's p."}, "notes": ["Our DFT code projects the states on free atoms' orbitals, made orthogonal by Löwdin's method, and our own script averages over energy, so counts and shares are approximate.", "A shell's centre is the mean energy of the middle 80% of its filled states, over all its element's atoms, and its marks are the means around their 10% and 90% points. Its count includes its share of the bonds, so a formally empty shell has one too.", "Energies are from the valence-band top, and states are counted down to −12 eV, or −17 for Tl 6s, Tl 6p, U 6d and Se 4p. A shell may have gaps between its marks, so its centre is a mean and needn't be a level. Weight in a distant band can pull a mark far out, and the centre too.", "In reality the 5f states of U are much changed by spin–orbit coupling and by correlation, which are left out, so their figures are only a rough guide.", "The shares of the highest filled and the lowest empty state are means over any states that are degenerate with them. Those within 0.3 eV can differ, since a flatter band nearby can outweigh that state.", "The rest of the states lies in shells that aren't named, such as most elements' outer s, or in no orbital, as between the atoms. Most metals' empty p shells aren't projected on, so their neighbours' counts and shares take in part of that weight.", "The d shell of U is wide enough to take in part of the neighbours' states, so its weight in the filled states can be too high.", "These states are calculated without spin–orbit coupling, which would split Se 4p and Tl 6p.", "The remaining notes are on the crystal's structure and ground state.", "A partly filled 5f shell has several states in r²SCAN, and a calculation can end in one that is up to 0.1 eV per atom above the lowest, with another gap and another ranking of the magnetic orders.", "The ground state's moments on uranium are the spins alone, without the orbital moments that spin–orbit coupling brings. The real moments on uranium, and their order, may be quite different, or they may vanish.", "r²SCAN puts the filled 5f levels of uranium too high and the empty ones too low, so the real gap may be much wider than r²SCAN's.", "With spin–orbit coupling a gap in r²SCAN+rVV10 is usually too narrow, so it needn't be nearer the real one than the gap without.", "r²SCAN+rVV10 can choose the wrong magnetic order, or give one to a crystal that really has none."], "values": {"filled_shells": {"Tl 6s": {"electrons_per_atom": 1.9, "centre_eV": -4.4, "lower_mark_eV": -6.0, "upper_mark_eV": -0.8}, "Tl 6p": {"electrons_per_atom": 1.0, "centre_eV": null, "lower_mark_eV": null, "upper_mark_eV": -1.3}, "U 6d": {"electrons_per_atom": 2.6, "centre_eV": null, "lower_mark_eV": null, "upper_mark_eV": -1.2}, "U 5f": {"electrons_per_atom": 2.8, "centre_eV": -0.9, "lower_mark_eV": -2.1, "upper_mark_eV": -0.4}, "Se 4p": {"electrons_per_atom": 4.4, "centre_eV": -2.0, "lower_mark_eV": -3.9, "upper_mark_eV": -0.7}}, "shares_within_0.3_eV_of_the_valence_band_top_percent": {"Se 4p": 57, "U 5f": 19, "Tl 6s": 16, "U 6d": 5, "Tl 6p": 1, "the rest": 2}, "shares_within_0.3_eV_of_the_conduction_band_bottom_percent": {"U 5f": 80, "Se 4p": 11, "Tl 6p": 3, "U 6d": 3, "Tl 6s": 1, "the rest": 2}, "shares_of_the_highest_filled_state_percent": {"Se 4p": 44, "U 5f": 37, "Tl 6s": 17, "the rest": 2}, "shares_of_the_lowest_empty_state_percent": {"U 5f": 80, "U 6d": 8, "Se 4p": 6, "Tl 6p": 5, "the rest": 2}}, "structure": {"cell": {"a": 6.798, "b": 4.179, "c": 7.957, "beta": 106.91}, "sites": [["Li", "1a", 0, 0, 0], ["Tl", "1f", 0, 0.5, 0.5], ["Tl", "1g", 0.5, 0, 0.5], ["U", "1e", 0.5, 0.5, 0], ["Se", "2m", 0.2672, 0, 0.7998], ["Se", "2n", 0.2498, 0.5, 0.2028]], "relaxed_in": "r²SCAN+rVV10", "starting_structure": "a calculated one from the Alexandria database"}, "ground_state": {"method": "r²SCAN+rVV10", "program": "our DFT code", "energy_above_hull_meV_per_atom": 16, "magnetic_order": "antiferromagnetic"}, "notes_on_the_results": {"notes": ["Part of Tl 6p lies far down, among the s bands, which pull its lower mark down to −12.1 eV, and can pull its centre too, which comes out at −4.19 eV, so neither is given as a value.", "Part of U 6d lies far down, among the s bands, which pull its lower mark down to −12.4 eV, and can pull its centre too, which comes out at −4.00 eV, so neither is given as a value."]}, "run_times": {"this_property": ["Our DFT code, r²SCAN+rVV10 single point with density of states (16 atoms, 4×4×4 k-mesh, 8×8×8 k-mesh for the density of states, spin-polarised): 2.2 min on 16 vCPUs (Intel Xeon)."]}}